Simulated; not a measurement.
{"formula": "LaNb6Sn6", "space_group": "Immm", "property": "optical response and colour of a metal", "method": {"name": "r²SCAN", "program": "dft", "known_error": "In our tests on 21 metals, its reflectance near 633 nm missed the measured one by 4 percentage points in the median, but by 19 to 28 in copper, TiN and AuAl₂, and in an earlier test by 38 in VN."}, "notes": ["The spectrum is that of independent particles, without local fields or spin–orbit coupling. The free electrons' damping isn't calculated, but taken as 0.1 eV. The transitions between bands are smeared by 0.1 eV, and their lifetimes, which would smooth peaks and dips, are left out.", "A reflectance is a flat surface's at normal incidence, and the colour is that of its mirror reflection in daylight. They and ε are means over polarisations. The film is free-standing and has that mean ε, and the sunlight is AM1.5G. The sphere is far smaller than the wavelength, and a value for a range is a mean over photon energy.", "r²SCAN misplaces the f levels of La, so the transitions from or to them are unreliable.", "The lowest plasmon is taken as the first energy at which ε₁ rises through zero with an ε₂ under 2, or under 5 if that zero is sharp. The strongest peak of energy loss can lie far higher. Over 8 eV ε₁ often grazes zero, so the plasmon can be many eV wide, and another zero could have counted. Its energy hasn't been tested against measurement."], "values": {"unscreened_plasma_energy_of_free_electrons_eV": 2.32, "least_unscreened_plasma_energy_over_polarisations_eV": 2.07, "polarisation_of_plasmon_and_onset": "along a", "lowest_plasmon_eV": 16.46, "interband_onset_eV": null, "reflectance_percent": {"450 nm": 45, "550 nm": 47, "633 nm": 51, "650 nm": 52}, "permittivity_at_633_nm": {"ε1": 1.9, "ε2": 19}, "interband_ε2": {"0.5 eV": 58, "0.75 eV": 51, "1 eV": 43, "1.25 eV": 32, "1.5 eV": 28, "2 eV": 18, "3 eV": 16, "5 eV": 13}, "colour_CIELAB": {"L*": 75, "a*": 2, "b*": 3, "C*": 3}, "sunlight_absorbed_by_an_opaque_piece_percent": 45, "daylight_through_a_10_nm_film_percent": 27, "width_of_hyperbolic_range_eV": 0.0, "absorption_of_a_small_sphere_in_water_um2_per_um3": {"400 to 700 nm": 13, "700 to 1350 nm": 4.8}, "mean_interband_ε2_from_800_to_2500_nm": 42}, "structure": {"cell": {"a": 5.824, "b": 9.636, "c": 10.065}, "sites": [["La", "2a", 0, 0, 0], ["Nb", "4h", 0, 0.2472, 0.5], ["Nb", "8k", 0.25, 0.25, 0.25], ["Sn", "4g", 0, 0.3354, 0], ["Sn", "4i", 0, 0, 0.335], ["Sn", "4j", 0.5, 0, 0.1667]], "relaxed_in": "r²SCAN", "starting_structure": "a calculated one from the Alexandria database"}, "ground_state": {"method": "r²SCAN", "program": "dft", "energy_above_hull_meV_per_atom": 0, "magnetic_order": "none"}, "notes_on_the_results": {"notes": ["The free electrons' plasma energy is 2.32 eV (2.5 along a, 2.1 along b and 2.4 along c). The plasmon is given for light polarised along a, where the crystal conducts best. That polarisation's ε₁ first rises through zero at 0.26 eV, but with an ε₂ of 104 that is too damped to count as a plasmon. The lowest zero that is sharp, or has little loss, is the plasmon at 16.46 eV.", "For light polarised along a, the ε₂ of the transitions between bands is already over 1 at 0.3 eV, the lowest energy that is looked at, so no onset is given. A clear window, in which it stays under 1 just above the plasmon, is looked for only where the plasmon lies under 5 eV.", "At 633 nm, depending on the polarisation, it reflects 49% along a, 52% along b and 51% along c, a contrast of 2 points by the unrounded values.", "The absorption of a small sphere of it in water has no strong, clear peak between 0.5 and 5 eV, but rises to 38 μm² per μm³ by 5 eV. The sphere's plasmon needs ε₁ near −3.5 and a small ε₂.", "From 1.28 eV to 1.83 eV, ε₁ is negative for one polarisation and positive for another, and that is the widest of several such stretches. But to count as hyperbolic it has to be larger in size than ε₂ in both, and no such range is 0.05 eV wide. Within that stretch it comes nearest at 1.64 eV, where ε is −2.6 + 22i along a, 2.8 + 24i along b and −0.10 + 25i along c."]}, "run_times": {"this_property": ["r²SCAN single point with independent-particle optics (13 atoms, 256 k-points, 128-point k-mesh for the optics, 209 bands, k·p interpolation between the k-points): 4.5 min on 4 vCPUs (AMD EPYC)."]}}